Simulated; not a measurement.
{"formula": "Rb2AgVS4", "space_group": "Fddd", "property": "the gap in a hybrid that is tuned to an exact condition in this crystal", "method": {"name": "an optimally tuned hybrid, starting from the crystal as relaxed in r²SCAN+rVV10", "program": "Our DFT code; Quantum ESPRESSO 7.5 and the patched development version 8.0dev_s227 for the tuning; Wannier90 4.0.3", "run_in": "an optimally tuned hybrid with spin–orbit coupling", "in_general": "It is a PBE-based variant of Wing et al.'s hybrid (arXiv:2012.03278). Exact exchange has a share 1/ε∞ at long range. At short range it is tuned until removing an electron from a valence Wannier function costs its level's depth. Elements beyond Ni bring spin–orbit coupling. On 16 simple solids' measured cells, ours missed measured gaps by 0.13 eV on average, 0.4 at worst, allowing for omitted zero-point motion. Quantum ESPRESSO gives the energies, Wannier90 the function, pydefect the images' term and our DFT code the bands. Our own scripts find the share and the function's level and spread, and take spin–orbit coupling and off-mesh edges from a simpler hybrid.", "caveats": ["With r²SCAN's permittivity in place of a hybrid's, this version's gaps lay 0.1 eV under the published method's on average in 16 solids, and 0.3 eV under at most."]}, "notes": ["The crystal as relaxed in r²SCAN+rVV10 was calculated, with no atom moved, in a hybrid based on PBE whose share of exact exchange changes smoothly with the distance between electrons, from one value to another, and is half-way at 1.3 Å. That distance, set by a range parameter of 0.2 per bohr, is held fixed. Quantum ESPRESSO and Wannier90 tuned the share, and our DFT code gave the bands."], "structure": {"origin_choice": 2, "cell": {"a": 5.784, "b": 13.261, "c": 22.892}, "sites": [["Rb", "16g", 0.125, 0.125, 0.4439], ["Ag", "8a", 0.125, 0.125, 0.125], ["V", "8b", 0.125, 0.125, 0.625], ["S", "32h", 0.0796, 0.2773, 0.9309]], "relaxed_in": "r²SCAN+rVV10", "starting_structure": "a measured one from the Crystallography Open Database"}, "values": {"band_gap_by_the_optimally_tuned_hybrid_in_eV": 3.17, "excess_of_the_least_direct_gap_over_the_band_gap_by_the_optimally_tuned_hybrid_in_eV": 0.13, "tuned_share_of_exact_exchange_at_short_range_in_%": 30.5, "spread_of_the_Wannier_function_that_it's_tuned_on_in_Å²": 7.8}, "notes_on_the_results": {"notes": ["At long range the share is 23.3%, the inverse of the electronic permittivity, which by perturbation theory in r²SCAN is 4.29, the mean of the principal values 3.71, 3.94 and 5.23.", "The share at short range was tuned on a Wannier function of the topmost isolated valence bands (3 per formula unit). Of the functions nearest to Ag, which make up 83% of the levels near the valence top, it had the highest mean level in a first trial. Its centre is 0.93 Å from Ag and 1.95 Å from S, and its spread is 7.80 Å².", "In exact theory, taking an electron out of the highest filled level costs just that level's depth. A solid's bands are too spread out to show whether a hybrid obeys this, so it is asked of the function. In a cell of 48 atoms, with 0.44 eV added for the hole's periodic images, taking the electron out cost 0.01 eV more than the depth at a share of 29%, and 0.02 eV less than the depth at a share of 33%. A straight line through those gives the tuned share, 30.5%. An error of a tenth in the images' term would move that by 4.9 points.", "Band gap in the tuned hybrid, with spin–orbit coupling: 3.17 eV, indirect, from a point near k = (0.49, 0, 0.01) to a point near k = (0, 0.47, 0). The least direct gap is 3.30 eV, at a point near k = (0.49, 0, 0.01). Without the coupling the band gap is the same. The change that the coupling makes was found on a coarser k-mesh. Here k is in the reciprocal axes of the conventional cell."]}, "run_times": {"this_calculation": ["Our DFT code, r²SCAN DFPT permittivity and Born charges with their ground state (16 atoms, 40 k-points, further k-points of its own for the field's response): 15 s on 16 vCPUs (AMD EPYC).", "pydefect, image-charge correction: 2 s on 4 vCPUs (AMD EPYC).", "Our DFT code, PBE-based global hybrid single point with band energies, 4 runs (16 atoms): from 67 s (15 k-points, bands at 5 k-points) to 2.2 min (30 k-points, bands at 4 k-points) on 16 vCPUs, summing to 6.8 min.", "Our DFT code, range-separated hybrid single point, 2 runs (16 atoms): 80 s (15 k-points) and 82 s (30 k-points) on 16 vCPUs.", "Our DFT code, r²SCAN+SOC single point with band energies (16 atoms, 20 k-points, with a search for the band edges over many further k-points): 22 s on 16 vCPUs (AMD EPYC).", "Our DFT code, PBE-based global hybrid+SOC single point with band energies (16 atoms, 15 k-points, bands at 2 k-points): 2.5 min on 32 vCPUs (AMD EPYC)."]}}